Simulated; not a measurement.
{"formula": "LaBr3", "space_group": "P6_3/m", "property": "Seebeck coefficient against doping and temperature", "of": {"carriers": "holes"}, "method": {"name": "Boltzmann equation at a constant relaxation time, on r²SCAN's bands with spin–orbit coupling and without rVV10", "program": "Our DFT code and BoltzTraP2 26.3.1", "known_error": "In our only tests with gaps over 1 eV in r²SCAN, on three oxides and TiCoSb, whose gaps reach 2.2 eV, it fell short of all 14 measured coefficients, typically by a third."}, "notes": ["BoltzTraP2 interpolated the bands from 45 k-points that symmetry leaves distinct, and misses further points near the edges by about 1 meV.", "Each mass is that of one parabolic band with as many holes and the same conductivity or Seebeck coefficient.", "The values without an axis are for grains of all orientations side by side.", "While one sign of carrier conducts, the coefficient depends on how the relaxation time changes with energy, and not on its length. The second set of values has scattering in proportion to the density of states, which in doped crystals missed measurements by more, nearly always falling short, and sometimes had the wrong sign.", "The highest power factor is sought among the dopings of 10¹⁷ to 10²¹ per cm³ that give the coefficient the carriers' own sign, and leave the Fermi level within 0.5 eV of the gap.", "Doping only moves the Fermi level in the static crystal's bands, which is crude at 10²¹ per cm³. Phonon drag and polarons are left out, and whether the crystal can be so doped or so heated isn't calculated.", "The remaining notes are on the crystal's structure and ground state.", "Only estimates put some other structures of this formula higher, so one may still be lower. They rest partly on a stored DFT result in VASP's r²SCAN+rVV10, shifted by a fit to the scale of our DFT code's r²SCAN+rVV10, and partly on a structure that a learned potential relaxed, and DFT didn't.", "The gap of a halide in r²SCAN+rVV10 is typically 25 to 35% too narrow, by our tests."], "structure": {"cell": {"a": 7.964, "c": 4.509}, "sites": [["La", "2c", "1/3", "2/3", 0.25], ["Br", "6h", 0.3841, 0.086, 0.25]], "relaxed_in": "r²SCAN+rVV10", "starting_structure": "a measured one from the Crystallography Open Database"}, "values": {"net_doping_per_cm3": [1e+18, 1e+19, 1e+20, 1e+21], "seebeck_coefficient_microvolt_per_K": {"300 K": [601, 405, 223, 81], "600 K": [707, 509, 314, 134], "900 K": [757, 559, 362, 172]}, "seebeck_coefficient_with_scattering_by_density_of_states_microvolt_per_K": {"300 K": [484, 291, 132, 27], "600 K": [618, 420, 230, 76], "900 K": [687, 489, 293, 118]}, "seebeck_coefficient_by_axis_microvolt_per_K": {"a": {"300 K": [596, 401, 222, 78], "600 K": [700, 502, 306, 123], "900 K": [746, 548, 350, 158]}, "c": {"300 K": [607, 411, 226, 86], "600 K": [718, 520, 325, 150], "900 K": [772, 574, 377, 188]}}, "conductivity_over_relaxation_time_1e18_per_ohm_m_s": {"300 K": [0.015, 0.15, 1.4, 12], "600 K": [0.012, 0.12, 1.2, 9.7], "900 K": [0.0092, 0.092, 0.91, 7.9]}, "conductivity_over_relaxation_time_by_axis_1e18_per_ohm_m_s": {"a": {"300 K": [0.014, 0.14, 1.3, 11], "600 K": [0.011, 0.11, 1.0, 8.4], "900 K": [0.0079, 0.079, 0.77, 6.5]}, "c": {"300 K": [0.017, 0.17, 1.7, 14], "600 K": [0.014, 0.14, 1.4, 12], "900 K": [0.012, 0.12, 1.2, 11]}}, "fermi_level_below_the_valence_band_top_eV": {"300 K": [-0.1, -0.04, 0.02, 0.13], "600 K": [-0.29, -0.17, -0.04, 0.11], "900 K": [-0.5, -0.32, -0.14, 0.06]}, "conductivity_mass_in_electron_masses": {"300 K": [1.9, 1.9, 1.9, 2.4], "600 K": [2.4, 2.4, 2.4, 2.9], "900 K": [3.1, 3.1, 3.1, 3.6]}, "seebeck_mass_in_electron_masses": {"300 K": [2.3, 2.3, 2.5, 2.8], "600 K": [2.6, 2.6, 2.6, 2.6], "900 K": [2.6, 2.6, 2.6, 2.5]}, "highest_power_factor_over_relaxation_time_1e10_W_per_m_K2_s": {"300 K": 9.3, "600 K": 19, "900 K": 23}, "doping_at_that_power_factor_per_cm3": {"300 K": 4e+20, "600 K": 6e+20, "900 K": 9e+20}, "seebeck_coefficient_at_that_power_factor_microvolt_per_K": {"300 K": 129, "600 K": 168, "900 K": 181}, "gap_of_these_bands_eV": 3.39}, "ground_state": {"method": "r²SCAN+rVV10", "program": "our DFT code", "energy_above_hull_meV_per_atom": 0, "magnetic_order": "none"}, "notes_on_the_results": {"notes": ["The bands have a gap of 3.39 eV, against a gap of 3.61 eV without spin–orbit coupling. r²SCAN puts empty f bands too low and filled ones too high, so these results would be unreliable if the narrow f bands of La lay near a band edge, which this calculation doesn't tell.", "Within 0.3 eV of their top, the valence bands have maxima at Γ (one valley) and at Γ (one valley, 0.05 eV lower)."]}, "run_times": {"this_property": ["Our DFT code, r²SCAN single point, 2 runs (8 atoms): 11 s (200 k-points) and 13 s (45 k-points) on 4 vCPUs (Intel Xeon).", "Our DFT code, r²SCAN single point with band energies, 2 runs (8 atoms, 45 k-points): 6 s (bands at 9 k-points) and 22 s (bands at 57 k-points) on 4 vCPUs (Intel Xeon).", "Our DFT code, r²SCAN+SOC single point with band energies, 2 runs (8 atoms, 45 k-points): 9 s (bands at 25 k-points) and 12 s (bands at 60 k-points) on 16 vCPUs (AMD EPYC).", "BoltzTraP2, band interpolation and Boltzmann transport (8 atoms, 15 bands, 45 irreducible k-points): 5 s on 4 vCPUs (Intel Xeon).", "BoltzTraP2, band interpolation and search for valleys (8 atoms, 15 bands, 45 irreducible k-points): 2 s on 4 vCPUs (Intel Xeon).", "Together these used 9.5 vCPU-minutes."]}}